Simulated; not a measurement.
{"formula": "Cr8P5", "space_group": "Amm2", "property": "orbital make-up of the electronic states", "method": {"name": "r²SCAN, with Löwdin's projections of the states", "program": "our DFT code", "known_error": "In our tests on 61 crystals, our DFT code and VASP agreed within 0.05 eV on a centre and 1 point on a share nine times in ten, but another choice of orbitals often changes a share by 10 to 60% of itself, and typically moves a centre by 0.1 eV, or by 0.3 for an early metal's d and 0.7 for a metal's p."}, "notes": ["Our DFT code projects the states on free atoms' orbitals, made orthogonal by Löwdin's method, and our own script averages over energy, so counts and shares are approximate.", "A shell's centre is the mean energy of the middle 80% of its filled states, over all its element's atoms, and its marks are the means around their 10% and 90% points. Its count includes its share of the bonds, so a formally empty shell has one too.", "Energies are from the Fermi level, and states are counted down to −17 eV. A shell may have gaps between its marks, so its centre is a mean and needn't be a level. Weight in a distant band can pull a mark far out, and the centre too.", "Densities of states are of both spins, and are converged to about 5%, except beside narrow peaks and in dips. Those at the Fermi level are averaged over about 0.1 eV, so beside a steep edge they take in its tail.", "The rest of the states lies in shells that aren't named, such as most elements' outer s, or in no orbital, as between the atoms. Most metals' empty p shells aren't projected on, so their neighbours' counts and shares take in part of that weight.", "The remaining notes are on the crystal's structure and ground state.", "r²SCAN puts the magnetic metals Cr, Fe and Co too low in energy beside many of their compounds, so one that has been made can seem unstable, most of all where that element is among its competing phases.", "r²SCAN can give a metal moments that are too large, or that the real one lacks, and can choose the wrong order.", "r²SCAN's large moments on Cr made several metals' volumes over 5% too large in our tests."], "structure": {"cell": {"a": 3.422, "b": 16.615, "c": 6.235}, "sites": [["Cr", "2a", 0, 0, 0], ["Cr", "2b", 0.5, 0, 0.3718], ["Cr", "4d", 0, 0.1071, 0.6518], ["Cr", "4d", 0, 0.2343, 0.3594], ["Cr", "4e", 0.5, 0.1365, 1.0043], ["P", "2b", 0.5, 0, 0.7487], ["P", "4d", 0, 0.0963, 0.2712], ["P", "4e", 0.5, 0.2109, 0.6351]], "relaxed_in": "r²SCAN", "starting_structure": "a guess, made by putting other elements into another crystal's structure, and relaxing or resizing it with learned potentials"}, "values": {"filled_shells": {"Cr 3d": {"electrons_per_atom": 5.1, "centre_eV": -2.28, "lower_mark_eV": -5.4, "upper_mark_eV": -0.6}, "P 3p": {"electrons_per_atom": 3.8, "centre_eV": -4.49, "lower_mark_eV": -6.4, "upper_mark_eV": -1.8}}, "states_at_the_fermi_level_per_eV_per_atom": 0.39, "mean_states_per_eV_per_atom_in_ranges_from_the_fermi_level": {"−1.5 to 0 eV": 0.84, "−0.3 to 0 eV": 0.51, "0 to 0.3 eV": 0.5, "0 to 1.5 eV": 0.63}, "shares_at_the_fermi_level_percent": {"Cr 3d": 77, "P 3p": 15, "the rest": 8}, "states_at_the_fermi_level_per_eV_per_atom_of_its_element": {"Cr 3d": 0.49, "P 3p": 0.15}}, "ground_state": {"method": "r²SCAN", "program": "our DFT code", "energy_above_hull_meV_per_atom": 20, "magnetic_order": "antiferromagnetic"}, "notes_on_the_results": {"notes": ["Within 1.5 eV of the Fermi level the density of states, per eV and atom and averaged over about 0.1 eV, is highest (1.15) at −1.15 eV. It stays above half of that from −2.68 to −0.18 eV, which reaches beyond those 1.5 eV. Within 1.5 eV of the Fermi level it is lowest (0.39) at the Fermi level."]}, "run_times": {"this_property": ["Our DFT code, r²SCAN single point with density of states (26 atoms, 180 k-points, 836-point k-mesh for the density of states, spin-polarised): 7.0 min on 16 vCPUs (AMD EPYC)."]}}